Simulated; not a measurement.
{"formula": "BaMnV2O8", "space_group": "P-3", "property": "refractive index and optical absorption", "method": {"name": "r²SCAN+U by independent particles, moved to HSE06's gap, without excitons, local fields, phonons or spin–orbit coupling", "program": "dft", "known_error": "We have no test on magnets, and in our tests on 54 other crystals with direct gaps over 1.2 eV, it missed the refractive index measured below the gap by 3% on average."}, "notes": ["In a magnet one shift for all transitions is crude, and those within an ion's own shell, which colour many such crystals, are missing.", "The onsets share the error of HSE06's gap. In our tests on 44 magnetic insulators of 3d metals, HSE06 missed the measured gap, mostly an edge of absorption, by 0.7 eV on average, and was usually too wide.", "Coordinates of k are in the reciprocal axes of the conventional cell.", "The remaining notes are on the crystal's structure and ground state.", "In our tests on oxides, the gap in r²SCAN with a U missed measured ones by 0.5 eV on average, and was about as often too wide as too narrow.", "r²SCAN+U can choose the wrong magnetic order, or give one to a crystal that really has none."], "caution": "The crystal's structure or ground state is in some doubt; see the notes after the results.", "values": {"refractive_index_at_long_wavelengths": 2.13, "electronic_permittivity": 4.55, "refractive_index_at_589_nm": 2.22, "refractive_index_at_589_nm_by_polarisation": {"across c": 2.23, "along c": 2.21}, "birefringence_at_long_wavelengths": 0.001, "birefringence_at_589_nm": 0.019, "abbe_number": 16, "onset_of_direct_absorption_at_1_per_μm_eV": 3.77, "onset_above_band_gap_eV": 0.09, "onset_of_direct_absorption_at_10_per_μm_eV": 3.87, "direct_absorption_at_589_nm_per_μm": 0, "efficiency_of_an_ideal_solar_cell_0.5_μm_thick_by_direct_absorption_percent": 0.3}, "structure": {"cell": {"a": 5.183, "c": 7.239}, "sites": [["Ba", "1a", 0, 0, 0], ["Mn", "1b", 0, 0, 0.5], ["V", "2d", "1/3", "2/3", 0.2813], ["O", "2d", "1/3", "2/3", 0.0528], ["O", "6g", 0.0571, 0.3134, 0.344]], "relaxed_in": "r²SCAN+U (U = 1.7 eV on Mn and 1 eV on V)", "starting_structure": "a calculated one from the Alexandria database"}, "ground_state": {"method": "r²SCAN+U", "program": "dft", "energy_above_hull_meV_per_atom": 5, "magnetic_order": "ferromagnetic", "kind_of_order_is_decided_in_this_method": false}, "notes_on_the_results": {"notes": ["Every transition is moved up by 1.12 eV, which makes the least direct gap 3.77 eV, as in HSE06. The band gap in HSE06 is 3.67 eV, and without a phonon or the flip of a spin nothing is absorbed between the two.", "The transition across r²SCAN+U's least direct gap, at a point near k = (0.43, −0.26, 0.14), is weak: its Kane energy 2|p|²/m is 0.16 eV, as a mean over polarisations (0.23 across c and 0.01 along c). The first transition at that point whose mean Kane energy is 1 eV or more lies 1.85 eV higher. But absorption is strong just above that gap, so the transition across the least direct gap doesn't describe the edge.", "The polarisations' onsets lie close together: their spread, from where one reaches 1 per μm to where all do, is 0.04 eV.", "Up to 11 eV, the mean ε₂, smoothed by 0.1 eV, has peaks of 6.0 at 5.6 eV, 6.3 at 7.2 eV and 4.5 at 9.5 eV.", "The remaining notes are on the crystal's structure and ground state.", "The magnetic order is undecided, since the lowest states are too close to rank with confidence."]}, "run_times": {"this_property": ["HSE06 single point with band energies (12 atoms, 48 k-points, bands at 4 k-points, spin-polarised): 40 s on 16 vCPUs (AMD EPYC).", "r²SCAN+U single point with independent-particle optics (12 atoms, 288 k-points, 108 bands, k·p interpolation between the k-points, spin-polarised): 34 s on 16 vCPUs (AMD EPYC).", "r²SCAN+U single point with independent-particle optics (12 atoms, 288 k-points, 1 k-point for the optics, 40 empty bands, spin-polarised): 30 s on 16 vCPUs (AMD EPYC).", "Together these used 28 vCPU-minutes."]}}